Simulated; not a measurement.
{"formula": "LiUO2(AsO4)", "space_group": "P-1", "property": "orbital make-up of the electronic states", "method": {"name": "r²SCAN, with Löwdin's projections of the states", "program": "our DFT code", "known_error": "In our tests on 61 crystals, our DFT code and VASP agreed within 0.05 eV on a centre and 1 point on a share nine times in ten, but another choice of orbitals often changes a share by 10 to 60% of itself, and typically moves a centre by 0.1 eV, or by 0.3 for an early metal's d and 0.7 for a metal's p."}, "notes": ["Our DFT code projects the states on free atoms' orbitals, made orthogonal by Löwdin's method, and our own script averages over energy, so counts and shares are approximate.", "A shell's centre is the mean energy of the middle 80% of its filled states, over all its element's atoms, and its marks are the means around their 10% and 90% points. Its count includes its share of the bonds, so a formally empty shell has one too.", "What a shell has below the lowest energy that is counted, as in the 2s bands of N, O and F, is left out, so its count can be short.", "Energies are from the valence-band top, and states are counted down to −12 eV, or −17 for As 4s. A shell may have gaps between its marks, so its centre is a mean and needn't be a level. Weight in a distant band can pull a mark far out, and the centre too.", "In reality the 5f states of U are much changed by spin–orbit coupling and by correlation, which are left out, so their figures are only a rough guide.", "The shares of the highest filled and the lowest empty state are means over any states that are degenerate with them. Those within 0.3 eV can differ, since a flatter band nearby can outweigh that state.", "The rest of the states lies in shells that aren't named, such as most elements' outer s, or in no orbital, as between the atoms. Most metals' empty p shells aren't projected on, so their neighbours' counts and shares take in part of that weight.", "The d shell of U is wide enough to take in part of the neighbours' states, so its weight in the filled states can be too high.", "The remaining notes are on the crystal's structure and ground state.", "Where empty 5f levels set the gap, that in r²SCAN can be far narrower than a hybrid functional's, and we haven't tested it against measurement.", "With spin–orbit coupling a gap in r²SCAN is usually too narrow, so it needn't be nearer the real one than the gap without."], "caution": "The crystal's structure or ground state is in some doubt; see the notes after the results.", "structure": {"cell": {"a": 5.13, "b": 10.116, "c": 11.156, "alpha": 65.22, "beta": 76.4, "gamma": 75.86}, "sites": [["Li", "2i", 0.0422, 0.4077, 0.208], ["Li", "2i", 0.0447, 0.8793, 0.267], ["U", "2i", -0.0017, 0.2212, 0.0198], ["U", "2i", 0.482, 0.2974, 0.4835], ["As", "2i", 0.432, 0.6071, 0.2301], ["As", "2i", 0.4337, 0.0837, 0.2832], ["O", "2i", 0.1573, 0.2726, 0.5878], ["O", "2i", 0.1894, 0.6826, 0.6168], ["O", "2i", 0.2157, 0.7583, 0.1514], ["O", "2i", 0.2259, 0.6192, 0.9646], ["O", "2i", 0.2275, 0.064, 0.0055], ["O", "2i", 0.2301, 0.2153, 0.1754], ["O", "2i", 0.2423, 0.9395, 0.7956], ["O", "2i", 0.2495, 0.3906, 0.8556], ["O", "2i", 0.3218, 0.4484, 0.2697], ["O", "2i", 0.3225, 0.9196, 0.3469], ["O", "2i", 0.4224, 0.1408, 0.4054], ["O", "2i", 0.4341, 0.5943, 0.3861]], "relaxed_in": "r²SCAN", "starting_structure": "a calculated one from the Materials Project"}, "values": {"filled_shells": {"U 6d": {"electrons_per_atom": 1.7, "centre_eV": -3.06, "lower_mark_eV": -5.3, "upper_mark_eV": -1.7}, "U 5f": {"electrons_per_atom": 2.6, "centre_eV": -1.48, "lower_mark_eV": -3.4, "upper_mark_eV": -0.2}, "As 4s": {"electrons_per_atom": 0.6, "centre_eV": -8.02, "lower_mark_eV": -11.6, "upper_mark_eV": -7.4}, "As 4p": {"electrons_per_atom": 1.1, "centre_eV": -4.5, "lower_mark_eV": -5.1, "upper_mark_eV": -2.6}, "O 2p": {"electrons_per_atom": 4.7, "centre_eV": -2.13, "lower_mark_eV": -5.0, "upper_mark_eV": -0.5}}, "shares_within_0.3_eV_of_the_valence_band_top_percent": {"O 2p": 68, "U 5f": 24, "the rest": 7}, "shares_within_0.3_eV_of_the_conduction_band_bottom_percent": {"U 5f": 96, "O 2p": 2, "the rest": 1}, "shares_of_the_highest_filled_state_percent": {"O 2p": 70, "U 5f": 23, "the rest": 7}, "shares_of_the_lowest_empty_state_percent": {"U 5f": 99, "O 2p": 1}}, "ground_state": {"method": "r²SCAN", "program": "our DFT code", "energy_above_hull_meV_per_atom": 0, "magnetic_order": "none"}, "notes_on_the_results": {"notes": ["The remaining notes are on the crystal's structure and ground state.", "The ground state's band edges weren't searched for again with spin–orbit coupling, so its gap with that may be too wide."]}, "run_times": {"this_property": ["Our DFT code, r²SCAN single point with density of states (36 atoms, 54 k-points, 432-point k-mesh for the density of states): 2.5 min on 16 vCPUs (AMD EPYC)."]}}